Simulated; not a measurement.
{"formula": "Mn2RhIr6", "space_group": "C2/m", "property": "Mössbauer parameters", "of": {"nucleus": "193Ir"}, "method": {"name": "r²SCAN", "program": "dft", "known_error": "These runs use the DFT code's usual PAW data, as the ground state did."}, "notes": ["The hyperfine field rests on the calculated magnetic order, leaves out its orbital and dipolar parts, which can be as large, and isn't given as a value. It has hardly been tested at this nucleus, and may be several times off.", "Spin–orbit coupling is left out, which can move the gradients at and beside Ir. In our tests it moved some heavy elements' by next to nothing, and Bi's in Bi₂Se₃ by over half.", "The gradients are those of the magnetic state, whose order, uneven filling of the orbitals or slight distortion can give a site a gradient or an asymmetry that the structure's symmetry forbids.", "The remaining notes are on the crystal's structure and ground state.", "r²SCAN can give a metal moments that are too large, or that the real one lacks, and can choose the wrong order."], "structure": {"cell": {"a": 11.518, "b": 3.802, "c": 6.067, "beta": 108.76}, "sites": [["Mn", "4i", 0.4446, 0, 0.6712], ["Rh", "2a", 0, 0, 0], ["Ir", "4i", 0.1097, 0, 0.6592], ["Ir", "4i", 0.2229, 0, 0.3295], ["Ir", "4i", 0.3319, 0, 0.003]], "relaxed_in": "r²SCAN", "starting_structure": "a calculated one from the Alexandria database"}, "values": {"sites": {"Ir1": {"isomer_shift_mm_per_s": 0.49, "quadrupole_splitting_mm_per_s": 0.56, "Vzz_1e21_V_per_m2": 3.55, "asymmetry": 0.33, "Vzz_axis": "along b", "contact_hyperfine_field_T": null}, "Ir2": {"isomer_shift_mm_per_s": 0.39, "quadrupole_splitting_mm_per_s": 0.78, "Vzz_1e21_V_per_m2": 4.79, "asymmetry": 0.59, "Vzz_axis": "at 32° to its shortest bond (to Ir)", "contact_hyperfine_field_T": null}, "Ir3": {"isomer_shift_mm_per_s": 0.38, "quadrupole_splitting_mm_per_s": 0.51, "Vzz_1e21_V_per_m2": 3.25, "asymmetry": 0.26, "Vzz_axis": "along its bonds to Ir and Mn", "contact_hyperfine_field_T": null}}, "mean_isomer_shift_mm_per_s": 0.42}, "ground_state": {"method": "r²SCAN", "program": "dft", "energy_above_hull_meV_per_atom": 27, "magnetic_order": "antiferromagnetic"}, "notes_on_the_results": {"notes": ["The parameters are for atoms at rest. Velocities are for the γ ray of 73 keV. The splitting has the sign of eQVzz, for the ground level's tabulated quadrupole moment Q of +751 mb (Stone, IAEA, INDC(NDS)-0833, 2021). A site's number counts its element's sites in the structure's order.", "At Ir1 the calculation gives a contact hyperfine field of size 15.4 T.", "At Ir2 the calculation gives a contact hyperfine field of size 28.7 T.", "At Ir3 the calculation gives a contact hyperfine field of size 34.5 T.", "By Löwdin's projections in the DFT code, Ir1's d orbitals hold 7.93 electrons, and dxy + dx²−y² − (dxz + dyz)/2 − dz² is −0.06, with z along the axis of Vzz; Ir2's d orbitals hold 7.91 electrons, and dxy + dx²−y² − (dxz + dyz)/2 − dz² is +0.04, with z along the axis of Vzz; Ir3's d orbitals hold 7.91 electrons, and dxy + dx²−y² − (dxz + dyz)/2 − dz² is +0.02, with z along the axis of Vzz. These counts move charge from anions to cations, so they compare only between sites with like neighbours, and to about 0.03 electron. A positive imbalance makes Vzz more positive, but uneven p orbitals, which aren't counted, often outweigh it.", "The isomer shift is against Ir metal, from the density at the nucleus by a straight line that is fitted to the measured shifts of 7 sites. So few sites make the known error itself unsure, and five of them are complex ions, which we calculated in salts of our own choice."]}, "run_times": {"this_property": ["r²SCAN single point with electric field gradients (18 atoms, 864 k-points, spin-polarised): 2.2 min on 16 vCPUs (Intel Xeon).", "r²SCAN single point with electric field gradients on a coarser k-mesh as a check (18 atoms, 432 k-points, spin-polarised): 2.0 min on 16 vCPUs (Intel Xeon).", "r²SCAN single point (18 atoms, 432 k-points, spin-polarised): 2.9 min on 16 vCPUs (AMD EPYC).", "Together these used 1.9 vCPU-hours."]}}